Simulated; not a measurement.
{"formula": "RbBBr4", "space_group": "Cmcm", "property": "electric field gradients and quadrupole couplings", "method": {"name": "r²SCAN+rVV10", "program": "dft", "known_error": "In our tests on 74 crystals, 83 quadrupole couplings of various elements lay typically 10% from the measured ones, and within 25% four times in five, though small ones can be far off."}, "notes": ["The gradients are for atoms at rest. Vzz is the tensor's principal value of largest size. A coupling is the size of eQVzz/h, for the isotope's tabulated quadrupole moment Q (Stone, IAEA, INDC(NDS)-0833, 2021). A site's number counts its element's sites in the structure's order.", "The remaining notes are on the crystal's structure and ground state.", "The gap of a halide in r²SCAN+rVV10 is typically 25 to 35% too narrow, by our tests."], "caution": "The crystal's structure or ground state is in some doubt; see the notes after the results.", "values": {"sites": {"Rb": {"Vzz_1e21_V_per_m2": -2.59, "asymmetry": 0.0, "isotope": "87Rb", "quadrupole_coupling_size_MHz": 8.38, "highest_NQR_line_MHz": 4.19}, "B": {"Vzz_1e21_V_per_m2": 0.078, "asymmetry": 0.26, "isotope": "11B", "quadrupole_coupling_size_MHz": 0.076, "highest_NQR_line_MHz": 0.039}, "Br1": {"Vzz_1e21_V_per_m2": 47.0, "asymmetry": 0.01, "Vzz_axis": "towards a neighbouring B", "isotope": "79Br", "quadrupole_coupling_size_MHz": 351, "highest_NQR_line_MHz": 175}, "Br2": {"Vzz_1e21_V_per_m2": 46.5, "asymmetry": 0.11, "Vzz_axis": "towards a neighbouring B", "isotope": "79Br", "quadrupole_coupling_size_MHz": 347, "highest_NQR_line_MHz": 174}}}, "structure": {"cell": {"a": 7.003, "b": 11.83, "c": 9.542}, "sites": [["Rb", "4c", 0, 0.1609, 0.25], ["B", "4c", 0, 0.8061, 0.25], ["Br", "8f", 0, 0.2961, 0.5801], ["Br", "8g", 0.2348, 0.9069, 0.25]], "relaxed_in": "r²SCAN+rVV10", "starting_structure": "a calculated one from the Alexandria database"}, "ground_state": {"method": "r²SCAN+rVV10", "program": "dft", "energy_above_hull_meV_per_atom": 14, "magnetic_order": "none"}, "notes_on_the_results": {"notes": ["By Löwdin's projections, Br1's p orbital along the axis of Vzz holds 1.42 electrons, and the two across it 1.92 each on average; Br2's p orbital along the axis of Vzz holds 1.42 electrons, and the two across it 1.93 each on average. These counts move charge from anions to cations, so they compare only between sites with like neighbours, and to about 0.03 electron. In our tests such counts followed large changes of a gradient, but not always those of about 10%.", "The remaining notes are on the crystal's structure and ground state.", "The crystal's relaxation began in space group P2_1/m with 12 atoms in the primitive cell, and ended within 0.03 Å of the higher symmetry of space group Cmcm.", "The crystal lies 14 meV per atom above another structure of this formula, one built by analogy with a form of RbBCl₄, in space group Pnma."]}, "run_times": {"this_property": ["r²SCAN+rVV10 single point with electric field gradients (12 atoms, 96 k-points): 12 s on 16 vCPUs (Intel Xeon).", "r²SCAN+rVV10 single point (12 atoms, 96 k-points): 14 s on 16 vCPUs (Intel Xeon).", "Together these used 6.9 vCPU-minutes."]}}